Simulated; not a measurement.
{"molecule": "SeOF4", "what": "The cross section and rate for the ionisation of tetrafluorooxoselenium by electrons, with its polarisability, in the gas", "formula": "F4OSe", "about": "Each species is calculated as one molecule in vacuum, in its lowest form found. Molecules are chosen to fill series, and some have never been made.", "series": ["The ions of MOF4, in the gas", "The ions of SeOFₙ, in the gas"], "method": {"structure": "The lowest form found of the neutral, a singlet, from starts that the learned potential OrbMol-v2 proposed. It was relaxed in ωB97X-D3(BJ), in PySCF.", "cross_section": "The binary-encounter-Bethe (BEB) model of Kim and Rudd (Phys. Rev. A 50, 3954), a formula with no fitted constant, on the binding and kinetic energies of Hartree–Fock orbitals from PySCF 2.15.1. Those are in def2-TZVP. The level with the largest share (99%) of the orbital that ωB97X-D3(BJ)'s ion lacks is moved to ωB97M-V's vertical ionisation energy, as is any that lies above that, and the others keep Hartree–Fock's energies, which are often too deep. The rates depend strongly on those levels, so they're rougher than the peak. It's the total over all the ions that a collision gives, but leaves out excitation followed by autoionisation. Orbitals of like energies are listed together. Atoms beyond Ne have that basis uncontracted, and SBKJC core potentials, after Huo and Kim (Chem. Phys. Lett. 319, 576). Ionisation from those cores is left out.", "on_G₀W₀'s_levels": "The same sum, on ωB97X-D3(BJ)'s orbitals in that basis, with their binding energies from PySCF's G₀W₀ (density-fitted, by analytic continuation), and with no level moved. Each estimates a band of the photoelectron spectrum, without spin–orbit coupling, though beyond about 20 eV a real band often breaks up into satellites. Levels that DFT puts deeper than 40 eV only keep DFT's energies, and are marked so. A level's make-up is Löwdin's, in the free atoms' orbitals.", "dipole_and_polarisability": "ωB97M-V without its VV10 term, in PySCF, with all electrons in x2c-TZVPPall and diffuse functions. The polarisability is the electronic part alone, from the dipole in small static fields."}, "checks_against_measurements": ["On 13 measured peak cross sections of main-group molecules (etchants, CO2 and halides of Si, Ga, Ge and Sn), BEB on Hartree–Fock's levels is off by a mean of 1.54 Å² (20.6%), and it misses the limits that were set beforehand (20% in values, 50% in their differences, and 85% of those with the right sign). Its mean signed error is -9.8%, and its largest is 3.71 Å². Its differences between related molecules are 38% off, and 10 of the 11 that are clearly not zero have the right sign. On those 13, BEB on G₀W₀'s levels is off by 22.7%, and misses the limits too. On 7 more (alcohols, oxides of nitrogen and C2H2), which are too few to judge, the two are off by 12.5% and 20.6%, or 16.1% and 19.5% with a rough value for SiMe4.", "The rates, and the cross sections away from the peak, aren't checked.", "On 240 measured photoelectron bands up to 20 eV, of 50 small closed-shell molecules with no metal (matched in order), G₀W₀ is off by a mean of 0.24 eV (1.6%) and at most 1.0 eV, which passes the limit of 3% that was set beforehand. On 58 measured first bands of closed shells, many with heavy atoms, G₀W₀ is off by a mean of 0.15 eV (1.3%) and at most 0.5 eV, which passes the limit of 3% that was set beforehand. Radicals' aren't checked.", "On 16 measured polarisabilities (of hydrides, halides, three metallocenes and OsO4), ωB97M-V is off by a mean of 0.31 Å³ (3.6%), which passes the limit of 6% that was set beforehand, as do its trends. It had no case like this one, so this counts as unchecked."], "vertical_ionisation_energy_eV": {"ωB97M-V": 13.14, "PBE0-D3(BJ)": 13.02, "r²SCAN-D4": 12.86, "B2GP-PLYP-D3(BJ)": 13.29, "CCSD(T)": 13.3}, "Hartree–Fock_orbitals_[binding_eV,kinetic_eV,electrons]": [[15.4, 68.1, 2, "moved to the ionisation energy"], [15.7, 59.9, 2], [17.5, 72.4, 2], [18.7, 90.8, 6], [19.1, 87.7, 2], [20.0, 82.9, 2], [20.6, 82.4, 4], [21.9, 75.3, 4], [23.2, 68.9, 4], [28.0, 63.7, 2], [38.5, 69.2, 2], [44.7, 104.5, 4], [46.1, 103.2, 2], [47.5, 86.6, 2], [561.6, 794.7, 2], [717.9, 1013.4, 8]], "BEB_cross_section_Å²": {"15 eV": 0.0799, "20 eV": 0.552, "30 eV": 2.63, "50 eV": 5.32, "70 eV": 6.59, "100 eV": 7.26, "200 eV": 6.84, "500 eV": 4.6, "1000 eV": 2.95}, "its_peak": {"eV": 121, "Å²": 7.35}, "BEB_rate_coefficient_for_Maxwellian_electrons_m³_per_s": {"kT = 2 eV": {"value": 1.4e-17, "with_the_methods'_highest_and_lowest_ionisation_energies": [1.3e-17, 1.6e-17]}, "kT = 3 eV": {"value": 2.3e-16, "with_the_methods'_highest_and_lowest_ionisation_energies": [2.2e-16, 2.4e-16]}, "kT = 5 eV": {"value": 2.8e-15, "with_the_methods'_highest_and_lowest_ionisation_energies": [2.8e-15, 2.9e-15]}, "kT = 10 eV": {"value": 2.5e-14, "with_the_methods'_highest_and_lowest_ionisation_energies": [2.5e-14, 2.6e-14]}}, "on_G₀W₀'s_levels": {"G₀W₀_levels_[binding_eV,kinetic_eV,electrons,make-up]": [[13.5, 71.4, 2, "81% O 2p"], [14.1, 63.5, 2, "81% O 2p"], [15.9, 96.1, 2, "100% F 2p"], [16.0, 80.5, 2, "65% F 2p, 30% O 2p"], [16.5, 89.0, 6, "93% F 2p"], [17.8, 83.6, 6, "94% F 2p"], [18.8, 77.4, 2, "99% F 2p"], [19.4, 68.5, 2, "60% F 2p"], [20.8, 69.2, 4, "70% F 2p"], [25.1, 68.4, 2, "39% F 2p, 22% Se 4s"], [32.9, 71.1, 2, "59% O 2s"], [38.3, 104.7, 4, "89% F 2s"], [39.5, 103.2, 2, "87% F 2s"], [40.1, 79.8, 2, "69% F 2s, 21% Se 4s", "DFT's"], [524.8, 793.9, 2, "100% O 1s", "DFT's"], [675.8, 1012.9, 8, "100% F 1s", "DFT's"]], "BEB_cross_section_Å²": {"15 eV": 0.093, "20 eV": 1.05, "30 eV": 3.7, "50 eV": 6.76, "70 eV": 8.1, "100 eV": 8.74, "200 eV": 8.06, "500 eV": 5.33, "1000 eV": 3.4}, "its_peak": {"eV": 114, "Å²": 8.79}, "BEB_rate_coefficient_for_Maxwellian_electrons_m³_per_s": {"kT = 2 eV": 2.2e-17, "kT = 3 eV": 3.6e-16, "kT = 5 eV": 4.2e-15, "kT = 10 eV": 3.5e-14}, "agreement": "Its first level, at 13.46 eV, is 2% above ωB97M-V's vertical ionisation energy. Its peak is 20% above that on Hartree–Fock's levels, and its rate at kT = 3 eV is 59% above theirs."}, "in_ωB97M-V": {"dipole_moment_D": 1.01, "mean_polarisability_Å³": 5.42}, "atoms_in_ωB97X-D3(BJ)_Å": "Se 0.000 0.000 0.000; O -0.947 -1.229 0.246; F -0.877 1.188 0.879; F 1.196 -0.776 -0.960; F -0.163 1.054 -1.309; F 1.286 0.408 1.016", "run_times": ["ωB97X-D3(BJ) relaxations of a neutral species, with its vibrations, and its single points in four functionals and with spin–orbit coupling, and its ions at that structure, its Hartree–Fock orbitals and its dipole in small fields, in PySCF (6 atoms): 491 s on 4 vCPUs (AMD EPYC).", "ωB97X-D3(BJ) single points of a neutral and its cation, with the neutral's Hartree–Fock orbitals and G0W0 levels, in PySCF (6 atoms): 72 s on 4 vCPUs (AMD EPYC)."]}